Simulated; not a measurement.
{"formula": "LaPd5", "space_group": "P6/mmm", "property": "optical response and colour of a metal", "method": {"name": "r²SCAN", "program": "dft", "known_error": "In our tests on 21 metals, its reflectance near 633 nm missed the measured one by 4 percentage points in the median, but by 19 to 28 in copper, TiN and AuAl₂, and in an earlier test by 38 in VN."}, "notes": ["The spectrum is that of independent particles, without local fields or spin–orbit coupling. The free electrons' damping isn't calculated, but taken as 0.1 eV. The transitions between bands are smeared by 0.1 eV, and their lifetimes, which would smooth peaks and dips, are left out.", "A reflectance is a flat surface's at normal incidence, and the colour is that of its mirror reflection in daylight. They and ε are means over polarisations. The film is free-standing and has that mean ε, and the sunlight is AM1.5G. The sphere is far smaller than the wavelength, and a value for a range is a mean over photon energy.", "r²SCAN misplaces the f levels of La, so the transitions from or to them are unreliable.", "The lowest plasmon is taken as the first energy at which ε₁ rises through zero with an ε₂ under 2, or under 5 if that zero is sharp. The strongest peak of energy loss can lie far higher."], "values": {"unscreened_plasma_energy_of_free_electrons_eV": 4.0, "least_unscreened_plasma_energy_over_polarisations_eV": 3.73, "polarisation_of_plasmon_and_onset": "along c", "lowest_plasmon_eV": 7.76, "interband_onset_eV": null, "reflectance_percent": {"450 nm": 56, "550 nm": 59, "633 nm": 59, "650 nm": 59}, "permittivity_at_633_nm": {"ε1": -2.3, "ε2": 23}, "interband_ε2": {"0.5 eV": 38, "0.75 eV": 26, "1 eV": 32, "1.25 eV": 34, "1.5 eV": 29, "2 eV": 22, "3 eV": 13, "5 eV": 7.3}, "plasmonic_quality_−ε1/ε2_at_633_nm": 0.1, "colour_CIELAB": {"L*": 81, "a*": -2, "b*": 2, "C*": 3}, "sunlight_absorbed_by_an_opaque_piece_percent": 40, "daylight_through_a_10_nm_film_percent": 21, "width_of_hyperbolic_range_eV": 0.0, "absorption_of_a_small_sphere_in_water_um2_per_um3": {"400 to 700 nm": 15, "700 to 1350 nm": 4.7}, "mean_interband_ε2_from_800_to_2500_nm": 31}, "structure": {"cell": {"a": 5.341, "c": 4.477}, "sites": [["La", "1a", 0, 0, 0], ["Pd", "2c", "1/3", "2/3", 0], ["Pd", "3g", 0.5, 0, 0.5]], "relaxed_in": "r²SCAN", "starting_structure": "a measured one from the Crystallography Open Database"}, "ground_state": {"method": "r²SCAN", "program": "dft", "energy_above_hull_meV_per_atom": 0, "magnetic_order": "none"}, "notes_on_the_results": {"notes": ["The free electrons' plasma energy is 4.00 eV (3.7 across c and 4.5 along c). The plasmon is given for light polarised along c, where the crystal conducts best. That polarisation's ε₁ first rises through zero at 0.98 eV, but with an ε₂ of 29 that is too damped to count as a plasmon. The lowest zero that is sharp, or has little loss, is the plasmon at 7.76 eV. By axis, the lowest plasmons are: none under 8 eV (a zero at 0.75 eV is too damped) across c and 7.76 eV (a zero at 0.98 eV is too damped) along c.", "Up to 8 eV, the mean ε₂ of the transitions between bands has a local peak of 34 at 1.2 eV. For light polarised along c, the ε₂ of the transitions between bands is already over 1 at 0.3 eV, the lowest energy that is looked at, so no onset is given. A clear window, in which it stays under 1 just above the plasmon, is looked for only where the plasmon lies under 5 eV.", "At 633 nm, by axis, ε is 1.2 + 24i across c and −9.3 + 21i along c. Depending on the polarisation, it reflects 56% across c and 64% along c, a contrast of 8 points.", "The absorption of a small sphere of it in water has no strong, clear peak between 0.5 and 5 eV, but rises to 72 μm² per μm³ by 5 eV. The sphere's plasmon needs ε₁ near −3.5 and a small ε₂.", "From 1.49 eV to 2.10 eV, ε₁ is negative for one polarisation and positive for another, and that is the widest of several such stretches. But to count as hyperbolic it has to be larger in size than ε₂ in both, and no such range is 0.05 eV wide. Within that stretch it comes nearest at 1.76 eV, where ε is 4.2 + 23i across c and −13 + 26i along c."]}, "run_times": {"this_property": ["r²SCAN single point with independent-particle optics (6 atoms, 640 k-points, 70 empty bands): 10 min on 4 vCPUs (AMD EPYC)."]}}